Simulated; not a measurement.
{"formula": "MnNb2Te6", "space_group": "C2/m", "property": "Bader charges", "method": {"name": "r²SCAN+rVV10, with Bader's analysis of the density", "program": "our DFT code", "known_error": "In our tests on over 100 crystals, our DFT code's and VASP's mean charges of an element differed by 0.01 e in the median, and by about 0.3 e at most, in perchlorates, where our DFT code's match a calculation with all the electrons."}, "notes": ["Sites are numbered by element in the order of the structure's list, and are given only where an element's atoms differ by 0.05 e or more.", "A Bader charge is not an oxidation state: in a salt it's usually smaller, and in an alloy it also counts how the atoms share the space.", "Our own script averages the atoms' charges, and gives any maximum of the density on a bond between two like atoms of a non-metal or metalloid to those atoms.", "Electrons between the atoms, as in an electride, count as an atom's unless the density has a maximum there.", "The values leave out spin–orbit coupling.", "The remaining notes are on the crystal's structure and ground state.", "A non-collinear magnetic order, of which none was calculated, may be lower.", "r²SCAN+rVV10 can give a metal moments that are too large, or that the real one lacks, and can choose the wrong order."], "caution": "The crystal's structure or ground state is in some doubt; see the notes after the results.", "values": {"mean_charges_e": {"Mn": 0.83, "Nb": 1.12, "Te": -0.51}, "charges_of_unlike_sites_e": {"Te1": -0.5, "Te2": -0.59, "Te3": -0.44}, "mean_basin_volumes_Å3": {"Mn": 12.2, "Nb": 15.6, "Te": 32.8}}, "structure": {"cell": {"a": 14.665, "b": 3.65, "c": 9.338, "beta": 106.23}, "sites": [["Mn", "2a", 0, 0, 0], ["Nb", "4i", 0.3109, 0, 0.6304], ["Te", "4i", 0.0351, 0, 0.3008], ["Te", "4i", 0.3257, 0, 0.3413], ["Te", "4i", 0.3601, 0, 0.9538]], "relaxed_in": "r²SCAN+rVV10", "starting_structure": "a calculated one from the Alexandria database"}, "ground_state": {"method": "r²SCAN+rVV10", "program": "our DFT code", "energy_above_hull_meV_per_atom": 28, "magnetic_order": "antiferromagnetic"}, "notes_on_the_results": {"notes": ["The remaining notes are on the crystal's structure and ground state.", "In its magnetic order, a distortion shifts atoms by up to 0.03 Å, which is averaged out in the structure that is given."]}, "run_times": {"this_property": ["Our DFT code, r²SCAN+rVV10 single point with Bader charges (36 atoms, 192 k-points, spin-polarised): 26 min on 32 vCPUs (AMD EPYC)."]}}